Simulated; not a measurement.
{"formula": "BaF2", "space_group": "Fm-3m", "property": "the electronic and static permittivities, Born charges and optical vibrations at Γ", "method": {"name": "the dielectric response, starting from the crystal as relaxed in r²SCANh", "program": "our DFT code", "run_in": "r²SCANh", "as_run": ["Our DFT code calculated the response to a field and the vibrations at Γ by perturbation theory in r²SCANh, for the relaxed crystal."], "by_quantity": ["birefringence: r²SCANh, of the electrons alone, at long wavelengths; in size", "refractive index: r²SCANh, of the electrons alone, at long wavelengths"], "in_general": "Perturbation theory gives the electronic permittivity and, except in most magnets, the Born charges. Where it can't take the ground state's functional, another stands in. Harmonic vibrations give the ions' part. Against measurements, r²SCAN's electronic permittivity was typically 5% off (HSE06's 2%), at worst 31% high or 66% low, and the top frequency 3%. Across 120 crystals, r²SCAN's static permittivity was typically 4% off below 20, and 21% above. Our DFT code gives the electrons' response and force constants. A repeat uses VASP. Our own scripts take slopes where runs give only forces or Berry phases, impose symmetry and sum rules, find the modes, and apply Gonze and Lee's formulas."}, "notes": ["Our DFT code calculated the response to a field and the vibrations at Γ by perturbation theory in r²SCANh, for the relaxed crystal."], "structure": {"cell": {"a": 6.187}, "sites": [["Ba", "4a", 0, 0, 0], ["F", "8c", 0.25, 0.25, 0.25]], "relaxed_in": "r²SCANh", "starting_structure": "a measured one from the Crystallography Open Database"}, "values": {"electronic_permittivity": 2.22, "static_permittivity": 7.5, "refractive_index": 1.49, "birefringence": 0, "lowest_optical_vibration_at_Γ_in_cm⁻¹": 187, "highest_vibration_at_Γ_without_the_longitudinal_shift_in_cm⁻¹": 244, "highest_vibration_at_Γ_with_the_longitudinal_shift_in_cm⁻¹": 344}, "notes_on_the_results": {"notes": ["Electronic permittivity ε∞, with the ions held: 2.22. Well below the gap and above the vibrations, the mean gives a refractive index of 1.490.", "Born charges in e, as means over directions: Ba +2.57, F −1.29.", "Static permittivity, with the ions free and the cell held: 7.52. The ions' part comes from the vibration at 187 cm⁻¹, whose kinetic energy is 78% F and 22% Ba.", "Optical vibrations at Γ, without the longitudinal shift, in cm⁻¹: 187* (×3), 244 (×3). Those marked * are infrared-active. The lowest one's kinetic energy is 78% F and 22% Ba, and the highest one's 100% F. With the field that a long polar wave brings, the highest frequency in any direction is 344 cm⁻¹, and that vibration's kinetic energy is 78% F and 22% Ba."]}, "run_times": {"this_calculation": ["Our DFT code, r²SCANh DFPT Γ-point phonons with their ground state (3 atoms, 6×6×6 k-mesh): 64 s on 16 vCPUs (Intel Xeon).", "Our DFT code, r²SCANh single point (3 atoms, 4×4×4 k-mesh): 9 s on 16 vCPUs (Intel Xeon).", "Our DFT code, r²SCANh DFPT permittivity and Born charges with their ground state (3 atoms, 4×4×4 k-mesh): 12 s on 16 vCPUs (Intel Xeon).", "Together these used 23 vCPU-minutes."]}}